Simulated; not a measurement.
{"formula": "Zr2Pt2InSb", "space_group": "I-42d", "property": "lattice thermal conductivity", "of": {"temperature_K": 600}, "method": {"name": "the phonons' Boltzmann equation with three-phonon, four-phonon and isotope scattering, and wave-like tunnelling between branches, on forces from r²SCAN", "program": "The DFT code, phono3py 4.13 and FourPhonon 1.3, with our own scripts for the force constants", "known_error": "In our test of r²SCAN near 300 K on 44 crystals that are bonded in three dimensions, it lay typically 13% above single crystals' measured values and 50% above polycrystals', and one in ten was off by a factor of 2."}, "notes": ["The crystal is taken as perfectly ordered, and any mixing of its elements on one kind of site, as in a solid solution, would usually lower the conductivity, and greatly if their masses differ widely.", "The conductivity is a mean over directions, for the perfect lattice as it is at 0 K, whether or not that survives to this temperature.", "The force constants were fitted to the forces in 118 randomly displaced supercells, with Born charges found by perturbation theory with r²SCAN.", "The strongest bonds set the cubic forces' share, which says little of a loosely held atom.", "The carriers' medians are weighted by the heat that each mode carries, and that of the free path needn't be the product of the other two. These medians follow whichever modes still carry the heat, so more scattering can raise them.", "Branches are counted from the lowest at each wavevector.", "The phonons' mesh has 810 wavevectors, and a listed mode's share of the heat is that of all its equivalent wavevectors together. The modes nearest Γ also stand for the longer waves that the mesh misses, so their shares, and those of the lowest frequencies, depend on the mesh.", "Tunnelling between branches is in the conductivity, and is left out of the shares of the heat and of the medians.", "Wavevectors q are in the reciprocal axes of the conventional cell.", "The values leave out spin–orbit coupling.", "The remaining notes are on the crystal's structure and ground state.", "In an intermetallic compound, boride, carbide or silicide of a transition metal, the gap in r²SCAN can be too wide as well as too narrow.", "With spin–orbit coupling a gap in r²SCAN is usually too narrow, so it needn't be nearer the real one than the gap without."], "structure": {"cell": {"a": 6.374, "c": 12.792}, "sites": [["Zr", "8c", 0, 0, 0.2454], ["Pt", "8d", 0.2548, 0.25, 0.125], ["In", "4a", 0, 0, 0], ["Sb", "4b", 0, 0, 0.5]], "relaxed_in": "r²SCAN", "starting_structure": "a calculated one from the Open Quantum Materials Database"}, "values": {"conductivity_W_per_m_K": 6.3, "conductivity_by_axis_W_per_m_K": {"a": 6.5, "b": 6.5, "c": 6.1}, "isotopically_pure_conductivity_W_per_m_K": 6.4, "conductivity_in_100_nm_grains_W_per_m_K": 4.2, "conductivity_by_axis_within_one_100_nm_grain_W_per_m_K": {"a": 4.3, "b": 4.3, "c": 4.0}, "frequency_below_which_heat_is_carried_in_100_nm_grains_cm-1": {"50%": 70, "90%": 147}, "percent_of_heat_by_the_lowest_three_branches_in_100_nm_grains": 59, "lattice_thermal_diffusivity_mm2_per_s": 3.3, "isochoric_heat_capacity_MJ_per_m3_K": 1.89, "heat_carriers": {"median_free_path_nm": 34, "median_speed_km_per_s": 2.3, "median_lifetime_ps": 14, "percent_of_heat_capacity_that_carries_half_the_heat": 1.7}, "frequency_below_which_heat_is_carried_cm-1": {"50%": 57, "90%": 137}, "percent_of_heat_by_frequency_cm-1": {"0 to 20": 8, "20 to 40": 24, "40 to 60": 22, "60 to 80": 17, "80 to 100": 12, "100 to 120": 3, "120 to 140": 5, "140 to 160": 6, "over 160": 3}, "percent_of_heat_by_branch": {"1": 23, "2": 19, "3": 29, "4": 3, "5": 3, "6": 2, "7 to 36": 21}, "modes_that_carry_the_most_heat": [{"branch": 3, "at": "q = (1/9, 0, 0)", "equivalent_wavevectors": 4, "frequency_cm-1": 27, "speed_km_per_s": 4.5, "lifetime_ps": 78, "percent_of_heat": 4.0}, {"branch": 3, "at": "q = (1/9, 0, 1/5)", "equivalent_wavevectors": 8, "frequency_cm-1": 36, "speed_km_per_s": 4.5, "lifetime_ps": 40, "percent_of_heat": 3.4}, {"branch": 3, "at": "q = (0, 0, 1/5)", "equivalent_wavevectors": 2, "frequency_cm-1": 24, "speed_km_per_s": 4.5, "lifetime_ps": 97, "percent_of_heat": 2.1}, {"branch": 1, "at": "q = (1/9, 0, 0)", "equivalent_wavevectors": 4, "frequency_cm-1": 15, "speed_km_per_s": 2.6, "lifetime_ps": 120, "percent_of_heat": 2.0}, {"branch": 2, "at": "q = (1/9, 0, 0)", "equivalent_wavevectors": 4, "frequency_cm-1": 15, "speed_km_per_s": 2.6, "lifetime_ps": 120, "percent_of_heat": 1.9}, {"branch": 3, "at": "q = (1/9, 1/9, 1/5)", "equivalent_wavevectors": 8, "frequency_cm-1": 46, "speed_km_per_s": 4.5, "lifetime_ps": 24, "percent_of_heat": 1.8}, {"branch": 3, "at": "q = (2/9, 1/9, 1/5)", "equivalent_wavevectors": 16, "frequency_cm-1": 63, "speed_km_per_s": 4.1, "lifetime_ps": 17, "percent_of_heat": 1.8}, {"branch": 3, "at": "q = (1/9, 1/9, 0)", "equivalent_wavevectors": 4, "frequency_cm-1": 38, "speed_km_per_s": 4.5, "lifetime_ps": 39, "percent_of_heat": 1.7}], "heat_capacity_weighted_anharmonic_linewidth_percent_of_frequency": 0.91, "cubic_forces_at_classical_thermal_displacements_percent_of_harmonic": 19, "four_phonon_percent_of_heat_carrying_phonons_scattering": 9, "tunnelling_percent_of_conductivity": 6}, "ground_state": {"method": "r²SCAN", "program": "dft", "energy_above_hull_meV_per_atom": 0, "magnetic_order": "none"}, "notes_on_the_results": {"notes": ["The conductivity would be 11% higher without four-phonon scattering, and unchanged in the relaxation-time approximation.", "Our own correction for the longest sound waves, which phono3py's mesh samples poorly, gives 9% of the conductivity.", "The grains' walls are taken to scatter every phonon. The conductivity in grains includes 0.35 W/(m K) of tunnelling, which was calculated again with the walls' scattering added to the modes' widths. The values by axis within one grain include tunnelling.", "Tunnelling isn't calculated again for the mean values without four-phonon scattering and with one isotope of each element, but is held at 0.35 W/(m K).", "By the fitted force constants, the lowest optical mode at Γ is 95 cm⁻¹, with 79% of its kinetic energy on Pt and 15% on Sb; and the lowest mode of the waves that double the cell, at the zone-boundary point q = (0, 0, 1), is 62 cm⁻¹, moving the atoms mostly perpendicular to c, with 55% of its kinetic energy on Pt, 16% on Zr, 16% on In and 14% on Sb. A mode can be low because its atoms are heavy, so these shares needn't show which atom is held most loosely.", "A separate calculation of its harmonic spectrum, by frozen waves, found no imaginary mode at its own wavevectors."]}, "run_times": {"this_property": ["Drawing of randomly displaced supercells: 2 s on 4 vCPUs (AMD EPYC).", "r²SCAN single point, 112 runs: from 11 s (36 atoms, 12 k-points) to 45 s (60 atoms, 16 k-points) on 16 vCPUs (AMD EPYC), summing to 39 min.", "r²SCAN single point, 10 runs (36 atoms, 9 k-points): 27 to 38 s each on 4 vCPUs (AMD EPYC), summing to 5.3 min.", "r²SCAN DFPT permittivity and Born charges with their ground state (12 atoms, 5×5×5 k-mesh, further k-points of its own for the field's response): 25 s on 16 vCPUs (AMD EPYC).", "phono3py and FourPhonon, phonon Boltzmann transport with three-phonon scattering and randomly sampled four-phonon processes, after a fit of force constants to given forces (12 atoms, 810 three-phonon q-points): 5.5 min on 16 vCPUs (AMD EPYC).", "Together these used 12 vCPU-hours."]}}